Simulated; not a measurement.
{"formula": "Gd3(BO3)2F3", "space_group": "C2/c", "property": "dielectric response", "method": {"name": "r²SCAN finite displacements for the vibrations and the Born charges, by forces and Berry phases, and HSE06 perturbation theory for the electronic permittivity, at 0 K, in its magnetic order and averaged over that order's domains", "program": "dft", "known_error": "In our tests of this method on magnetic insulators in which HSE06 gave a value, most of them with a U, the electronic permittivity was typically 5% from the measured one (12 crystals, whose mean errors reached 10%), and the static one typically 7% (15, many measured at room temperature, whose mean errors reached 21%)."}, "notes": ["Perturbation theory here doesn't take r²SCAN with spin, so the electronic permittivity is HSE06's, on the same structure.", "The indices and the reflectance, at normal incidence, hold well below the gap and above the vibrations, and the polarisability is by Clausius and Mossotti's relation. A single permittivity is a mean over directions, and the single index and the reflectance follow from the mean electronic permittivity. The principal indices are listed lowest first, and the birefringence is their spread.", "Tensors have x along a and y in the plane of a and b, and a Born tensor is that of the atom at its site's listed position, with a row for each direction of the field. An element's sites are numbered in the structure's order.", "The listed frequencies are harmonic, at Γ and transverse, with each degenerate set given once. Stability away from Γ wasn't calculated.", "The remaining notes are on the crystal's structure and ground state.", "The gap in r²SCAN is typically 20 to 30% too narrow, by our tests.", "r²SCAN can choose the wrong magnetic order, or give one to a crystal that really has none."], "caution": "The crystal's structure or ground state is in some doubt; see the notes after the results.", "values": {"static_permittivity": 12.8, "electronic_permittivity": 3.12, "ionic_permittivity": 9.7, "refractive_index": 1.77, "principal_refractive_indices": [1.742, 1.765, 1.793], "birefringence": 0.051, "reflectance_below_the_gap": 0.077, "electronic_polarisability_Å3_per_formula_unit": 16.0, "static_permittivity_tensor": [[14.6, 0, 0.4], [0, 12.7, 0], [0.4, 0, 11.1]], "electronic_permittivity_tensor": [[3.04, 0, -0.02], [0, 3.11, 0], [-0.02, 0, 3.21]], "born_charges_e": [{"site": "Gd1", "mean": 3.97, "tensor": [[4.67, 0, -0.01], [0, 3.41, 0], [-0.04, 0, 3.82]]}, {"site": "Gd2", "mean": 3.9, "tensor": [[3.44, 0.26, -0.02], [0.23, 4.3, -0.02], [-0.02, 0, 3.95]]}, {"site": "B", "mean": 2.23, "tensor": [[1.67, -0.62, 0.05], [-0.7, 1.94, 0.23], [0.08, 0.26, 3.07]]}, {"site": "O1", "mean": -2.03, "tensor": [[-1.97, -0.01, 0.37], [0.08, -2.21, -0.4], [0.39, -0.48, -1.9]]}, {"site": "O2", "mean": -2.02, "tensor": [[-1.77, -0.31, -0.22], [-0.21, -1.68, 0.18], [-0.29, 0.15, -2.62]]}, {"site": "O3", "mean": -1.98, "tensor": [[-1.52, -0.38, -0.02], [-0.33, -1.97, 0.03], [0.02, 0.03, -2.45]]}, {"site": "F1", "mean": -1.34, "tensor": [[-1.7, 0, 0.21], [0, -1.55, 0], [0.19, 0, -0.76]]}, {"site": "F2", "mean": -1.41, "tensor": [[-1.33, -0.27, -0.27], [-0.24, -1.31, -0.2], [-0.25, -0.22, -1.58]]}], "infrared_active_frequencies_cm-1": [93, 108, 116, 124, 145, 156, 158, 179, 183, 195, 195, 217, 218, 236, 254, 257, 271, 292, 305, 330, 335, 342, 358, 399, 411, 422, 490, 553, 581, 650, 657, 691, 692, 918, 926, 1188, 1209, 1295, 1386], "permittivity_that_each_adds": [0.47, 0.26, 1.55, 0.05, 0.49, 0.14, 0.04, 0.98, 0.53, 1.51, 0.15, 0.42, 0.96, 0.08, 0.34, 0.09, 0.32, 0.0, 0.0, 0.1, 0.34, 0.08, 0.15, 0.06, 0.0, 0.04, 0.0, 0.0, 0.0, 0.04, 0.01, 0.08, 0.1, 0.0, 0.0, 0.08, 0.08, 0.16, 0.01], "other_optical_frequencies_cm-1": [77, 81, 113, 121, 122, 124, 133, 136, 151, 172, 182, 201, 214, 216, 220, 226, 256, 258, 278, 289, 312, 317, 330, 355, 362, 363, 377, 389, 405, 458, 556, 564, 649, 679, 764, 769, 930, 931, 1192, 1205, 1274, 1299], "highest_polar_longitudinal_frequency_cm-1": 1402}, "structure": {"cell": {"a": 12.733, "b": 6.203, "c": 8.271, "beta": 97.33}, "sites": [["Gd", "4e", 0, 0.0998, 0.25], ["Gd", "8f", 0.1771, 0.3944, 0.6785], ["B", "8f", 0.1801, 0.0926, 0.0219], ["O", "8f", 0.1496, 0.2295, 0.1373], ["O", "8f", 0.1482, 0.1055, 0.8573], ["O", "8f", 0.24, 0.4454, 0.4257], ["F", "4e", 0, 0.4792, 0.25], ["F", "8f", 0.052, 0.1783, 0.5388]], "relaxed_in": "r²SCAN", "starting_structure": "a calculated one from the Materials Project"}, "ground_state": {"method": "r²SCAN", "program": "dft", "energy_above_hull_meV_per_atom": 16, "magnetic_order": "ferrimagnetic", "kind_of_order_is_decided_in_this_method": false}, "notes_on_the_results": {"notes": ["Of the 9.70 that the ions add to the mean permittivity, 1.55 comes from the vibration at 116 cm⁻¹ (kinetic energy 66% Gd, 20% F and 12% O), 1.51 from that at 195 cm⁻¹ (42% Gd, 32% F and 23% O) and 0.98 from that at 179 cm⁻¹ (38% Gd, 33% F and 26% O). The lowest vibration that adds 0.1 or more is at 93 cm⁻¹ (88% Gd), and adds 0.47. The polar vibrations' mean frequency, weighted by what each adds and taken over inverse squares, is 163 cm⁻¹.", "The lowest optical vibration's kinetic energy is 94% Gd, and the highest one's 74% B and 26% O.", "The structure's symmetry forbids piezoelectricity.", "For comparison, the crystal was relaxed again and calculated wholly in PBEsol. Its volume there is 1.7% smaller. Its gap on the k-mesh is then 3.22 eV. That gives a mean electronic permittivity of 3.62 and a static one of 14.3, with the lowest vibration at 75 cm⁻¹. That relaxation, and any run in PBEsol with phonons or Berry phases, count in this record's times, but not in its values.", "The remaining notes are on the crystal's structure and ground state.", "The magnetic order is undecided, since the lowest states are too close to rank with confidence."]}, "run_times": {"this_property": ["r²SCAN finite-difference Γ-point phonons with their ground state (28 atoms, 30 k-points, spin-polarised): 30 min on 16 vCPUs (Intel Xeon).", "r²SCAN single point with Berry-phase polarisation, 85 runs (28 atoms, 48 k-points, spin-polarised): 16 to 83 s each on 16 vCPUs, summing to 46 min.", "HSE06 single point (28 atoms, 9 k-points, spin-polarised): 25 s on 16 vCPUs (AMD EPYC).", "HSE06 DFPT permittivity and Born charges with their ground state (28 atoms, 9 k-points, further k-points of its own for the field's response, spin-polarised): 8.3 min on 16 vCPUs (AMD EPYC).", "PBEsol single point, 2 runs (28 atoms, spin-polarised): 9 s (30 k-points) and 31 s (120 k-points) on 16 vCPUs (AMD EPYC).", "PBEsol relaxation (28 atoms, 30 k-points, spin-polarised, 7 steps): 20 s on 16 vCPUs (AMD EPYC).", "PBEsol single point with band energies, 2 runs (28 atoms, 120 k-points, spin-polarised): 36 s (bands at 47 k-points) and 53 s (bands at 133 k-points) on 16 vCPUs (AMD EPYC).", "PBEsol DFPT Γ-point phonons, permittivity and Born charges with their ground state (28 atoms, 30 k-points, further k-points of its own for the field's response, spin-polarised): 3.2 min on 16 vCPUs (Intel Xeon).", "Together these used 24 vCPU-hours."]}}